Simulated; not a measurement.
{"title": "Be dissolved in V₂N", "series": ["Be in conducting nitrides, between the sites", "Be in conducting nitrides, on a metal's site", "Be in conducting nitrides, on a non-metal's site", "Guests in V₂N, between the sites", "Guests in V₂N, on the N site", "Guests in V₂N, on the V site"], "method": "Plane-wave PAW DFT in our DFT code, in a neutral periodic cell of the ideal crystal, of fixed size, at 0 K, with no zero-point energy or spin–orbit coupling. The learned potential PET-MAD-S 1.6 proposed starting structures, and gives none of the values. r²SCAN relaxed them with quicker settings: a 2×2×2 k-mesh, a smearing of 0.2 eV, coarser grids, larger cores for a host's late metals, and plane waves that fade out around 390 eV. r²SCAN's energies are single points at those structures, on a 6×6×6 mesh (interpolated from a coarser one) with that cutoff at 510 eV and a search for lower electronic and magnetic states, and are extrapolated from a smearing of 0.1 eV to none. PBEsol, RPBE and optB86b-vdW gave single points on the coarse mesh, with spin only where r²SCAN has moments and with those structures stretched to each one's own lattice, and take r²SCAN's correction for the mesh.", "definitions": "A solution energy is that of putting one guest atom in the crystal, and is positive where that costs energy. The guest comes from hexagonal close-packed Be. A removed host atom goes to a reservoir at either of two limits. Each is where the host meets that pure element (body-centred cubic V; N₂ gas) or, if that comes first, where the other element's vacancies cost nothing. Each method has its own limits, which are named as in r²SCAN. These are outer bounds, which ignore antisites, the host's other compounds and any that the guest would form. A relaxation volume is by how much the defect would swell the crystal at a fixed shape (which the bulk modulus also assumes), from the cell's pressure. The strain energy is roughly what that swelling would take off the solution energy, and hasn't been taken off. A route's highest saddle includes the making of any vacancy, and so is its activation energy in equilibrium, along its easiest direction. Routes and sites that aren't listed aren't compared, and may be lower.", "known_errors": "These solution energies haven't been checked against measurements. Interstitials' barriers in compounds haven't been checked against measurements. In compounds, activation energies were on average 51% off the measured ones, and 9 of 10 were too high. That misses our mark for the values. In tests, a final mesh 1.6 times as dense moved 9 solution energies by 0.03 eV on average (0.9% of their size, and 0.06 eV at most). Cells of twice the size moved 15 solution energies by 0.05 eV on average (1.4% of their size, and 0.19 eV at most). VASP in our DFT code's place moved 9 solution energies by 0.01 eV on average (0.3% of their size, and 0.03 eV at most).", "doubts": ["Some of these results are doubtful; see the notes after them."], "host": {"name": "V₂N", "structure": "ε-Fe₂N type, a hexagonal metal with half its octahedral holes filled", "space_group": "P-31m (162)", "r²SCAN lattice constants, Å": [4.876, 4.876, 4.515], "r²SCAN bulk modulus, GPa": 287, "supercell": "108 sites, at least 10.75 Å from their images", "formation energy, eV per atom": {"r²SCAN": -1.1, "PBEsol": -1.12, "RPBE": -0.85, "optB86b-vdW": -1.1}, "r²SCAN mean Bader charges, e": {"V": 0.89, "N": -1.79}, "r²SCAN chemical potentials, in eV from the pure elements'": {"V-rich": {"V": 0.0, "N": -3.29}, "N-rich": {"V": -1.64, "N": 0.0}}}, "sites": {"on the V site": {"solution energy, eV": {"against pure V": {"r²SCAN": 1.9, "PBEsol": 1.84, "RPBE": 1.71, "optB86b-vdW": 1.79}, "V-rich": {"r²SCAN": 1.9, "PBEsol": 1.84, "RPBE": 1.71, "optB86b-vdW": 1.79}, "N-rich": {"r²SCAN": 0.25, "PBEsol": 0.16, "RPBE": 0.44, "optB86b-vdW": 0.14}}, "agreement": "r²SCAN, PBEsol, RPBE and optB86b-vdW put its value against pure V from 1.71 to 1.90 eV, a spread of 10% of r²SCAN's value.", "in r²SCAN": {"guest's nearest atoms' distances, Å": {"N": [1.83, 1.84, 2.06]}, "guest's Bader charge, e": 1.4, "guest's Bader volume, Å³": 3.4, "guest's moment, μB": 0.0, "relaxation volume, Å³": -2.9, "those distances in the perfect crystal, Å": {"N": [1.98, 1.98, 1.98]}, "guest's distance from the site, Å": 0.14, "largest move of a host atom, Å": 0.07, "strain energy of the fixed cell, eV": 0.01, "atoms around the guest (x y z from it, Å)": "N -0.87 -1.22 -1.05; N 1.50 0.15 -1.05; N -0.87 1.51 1.11; V -0.11 -2.65 0.06; V 2.35 -1.23 0.06; V 0.73 -1.27 -2.23; V 0.75 -1.29 2.31; V -1.68 0.11 2.22; V 0.75 1.51 2.22; V -2.51 -1.26 0.06; V 2.35 1.55 0.06; V -1.70 0.10 -2.25; V 0.77 1.52 -2.25; V -2.52 1.54 0.06; V -0.07 2.96 0.06; N 1.55 -2.68 1.16; N -3.32 0.14 -1.09; N 1.54 2.95 -1.09"}}, "on the N site": {"solution energy, eV": {"against pure N": {"r²SCAN": 4.7, "PBEsol": 5.0, "RPBE": 3.96, "optB86b-vdW": 4.83}, "V-rich": {"r²SCAN": 1.42, "PBEsol": 1.63, "RPBE": 1.42, "optB86b-vdW": 1.55}, "N-rich": {"r²SCAN": 4.7, "PBEsol": 5.0, "RPBE": 3.96, "optB86b-vdW": 4.83}}, "agreement": "r²SCAN, PBEsol, RPBE and optB86b-vdW put its value against pure N from 3.96 to 5.00 eV, a spread of 22% of r²SCAN's value.", "in r²SCAN": {"guest's nearest atoms' distances, Å": {"V": [2.12, 2.12, 2.12, 2.12, 2.12, 2.12]}, "guest's Bader charge, e": 0.22, "guest's Bader volume, Å³": 6.3, "guest's moment, μB": 0.0, "relaxation volume, Å³": 5.9, "those distances in the perfect crystal, Å": {"V": [1.98, 1.98, 1.98, 1.98, 1.98, 1.98]}, "guest's distance from the site, Å": 0.0, "largest move of a host atom, Å": 0.16, "strain energy of the fixed cell, eV": 0.03, "atoms around the guest (x y z from it, Å)": "V -0.76 1.54 -1.23; V 0.76 1.54 1.23; V 0.95 -1.43 1.23; V 1.72 -0.11 -1.23; V -0.95 -1.43 -1.23; V -1.72 -0.11 1.23; N 0.00 2.86 0.00; N -2.47 -1.43 0.00; N 2.47 -1.43 0.00; V 1.63 2.82 -1.14; V -1.63 2.82 1.14; V 3.26 0.00 1.15; V -3.26 0.00 -1.15; V -1.63 -2.82 1.14; V 1.63 -2.82 -1.14", "each Wyckoff site's energy over the lowest, with the quicker settings, eV": [["1a", 0.24], ["2d", 0.0]]}}, "added, as an interstitial": {"solution energy, eV": {"r²SCAN": 2.68, "PBEsol": 2.61, "RPBE": 2.52, "optB86b-vdW": 2.53}, "agreement": "r²SCAN, PBEsol, RPBE and optB86b-vdW put it from 2.52 to 2.68 eV, a spread of 6% of r²SCAN's value.", "in r²SCAN": {"form": "The guest lies off the sites, 1.96 Å from the nearest.", "guest's nearest atoms' distances, Å": {"V": [2.09, 2.09, 2.09, 2.09, 2.1, 2.1], "N": [2.29, 2.3]}, "guest's Bader charge, e": 0.38, "guest's Bader volume, Å³": 5.5, "guest's moment, μB": 0.0, "relaxation volume, Å³": 7.4, "atoms around the guest (x y z from it, Å)": "V 0.79 1.52 -1.20; V 0.92 -1.45 -1.20; V -1.71 -0.08 -1.20; V 1.71 -0.07 1.21; V -0.92 -1.44 1.21; V -0.79 1.52 1.21; N 0.00 0.00 -2.29; N 0.00 0.00 2.30; N 2.48 -1.43 0.00; N -2.48 -1.43 0.00; N 0.00 2.86 0.00; V 3.27 0.03 -1.09; V -1.61 -2.85 -1.09; V 1.60 -2.85 1.10; V -1.67 2.82 -1.09; V 1.66 2.82 1.10; V -3.27 0.03 1.10", "strain energy of the fixed cell, eV": 0.04}}}, "compared": {"V-rich": {"lowest of these sites": {"r²SCAN": "N site", "PBEsol": "N site", "RPBE": "N site", "optB86b-vdW": "N site"}, "each route's highest saddle over the guest on its lowest site, eV": {"as an interstitial": {"r²SCAN": 3.05, "PBEsol": 2.72, "RPBE": 2.82, "optB86b-vdW": 2.65}, "by V vacancies": {"r²SCAN": 5.38, "PBEsol": 5.42, "RPBE": 4.89, "optB86b-vdW": 5.2}}, "lowest of these routes": {"r²SCAN": "as an interstitial", "PBEsol": "as an interstitial", "RPBE": "as an interstitial", "optB86b-vdW": "as an interstitial"}}, "N-rich": {"lowest of these sites": {"r²SCAN": "V site", "PBEsol": "V site", "RPBE": "V site", "optB86b-vdW": "V site"}, "each route's highest saddle over the guest on its lowest site, eV": {"as an interstitial": {"r²SCAN": 4.22, "PBEsol": 4.19, "RPBE": 3.8, "optB86b-vdW": 4.05}, "by V vacancies": {"r²SCAN": 3.26, "PBEsol": 3.52, "RPBE": 3.33, "optB86b-vdW": 3.31}}, "lowest of these routes": {"r²SCAN": "by V vacancies", "PBEsol": "by V vacancies", "RPBE": "by V vacancies", "optB86b-vdW": "by V vacancies"}}}, "notes_on_the_results": {"doubts": ["The route by V vacancies has doubts, which its own record lists."]}, "run_times": ["r²SCAN relaxation of the perfect supercell, in our DFT code (108 atoms): 55 s on 16 vCPUs (AMD EPYC).", "r²SCAN single points at the full cutoff, on the fine mesh with a search for lower electronic states, and on the coarse mesh, in our DFT code (108 atoms): 657 s on 16 vCPUs (AMD EPYC).", "single points in PBEsol, RPBE, optB86b-vdW, in our DFT code (108 atoms): 103 s on 8 vCPUs (AMD EPYC).", "relaxations of a reference crystal or molecule in each functional, in our DFT code, 8 runs (1 to 9 atoms): 6 to 49 s each on 8 vCPUs (AMD EPYC).", "a search for single sites' forms with the learned potential PET-MAD-S 1.6, which only proposes structures, 2 runs (108 atoms): 64 to 76 s each on 4 vCPUs (Intel Xeon).", "r²SCAN relaxations of one site, in our DFT code, 2 runs (108 atoms): 84 to 244 s each on 8 vCPUs (AMD EPYC 9755).", "r²SCAN single points at the full cutoff, on the fine mesh with a search for lower electronic states, and on the coarse mesh, in our DFT code, 6 runs (108 to 109 atoms): 35 to 46 s each on one H100.", "single points in PBEsol, RPBE, optB86b-vdW, in our DFT code, 3 runs (108 to 109 atoms): 10 to 23 s each on one H100.", "a search for forms and paths with the learned potential PET-MAD-S 1.6, which only proposes structures (109 atoms): 673 s on 8 vCPUs (Intel Xeon).", "a stretch of the search for the lowest path, which is many r²SCAN relaxations and elastic bands, in our DFT code (109 atoms): 137 s on one H100."]}